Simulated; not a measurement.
{"material": "amorphous Hf₆₃Ti₁₉Al₁₈ oxide", "nominal_atomic_percent": {"Al": 6.19, "Hf": 21.65, "O": 65.64, "Ti": 6.53}, "how_its_cells_were_made": "The learned potential PET-MAD-S 1.6 cooled 6 melts of about 99 atoms (starting temperature 3900 to 4400 K) at 85 to 97 K/ps, with its pressure corrected to DFT's, to 45% of their starting temperature, and then to 300 K in a few ps. VASP, in r²SCAN+rVV10 without spin, then relaxed each glass's atoms and volume at 0 K. Springs kept the hot anions from pairing. So fast a quench leaves more disorder than a real glass has, and the composition may really crystallise or unmix.", "cell": "Number 2 of 6. One cell's values scatter about the glass's.", "atoms_in_the_cell": {"Al": 6, "Hf": 22, "O": 65, "Ti": 6}, "structure": {"method": "A learned potential's quench, last relaxed in r²SCAN+rVV10 by our DFT code.", "cubic_cell_side_angstrom": 10.584, "positions_angstrom": {"Al": [[2.19, 8.41, 5.86], [2.03, 3.0, 5.01], [1.37, 5.35, 10.22], [3.99, 2.59, 2.65], [5.57, 10.45, 0.95], [9.58, 6.77, 8.24]], "Hf": [[2.09, 0.04, 2.01], [8.75, 6.12, 4.83], [9.02, 1.76, 8.04], [1.03, 3.61, 2.21], [4.22, 0.46, 5.25], [2.43, 7.31, 8.63], [0.25, 4.24, 7.47], [6.41, 6.87, 9.66], [4.51, 9.76, 8.28], [8.7, 4.55, 0.02], [5.38, 6.46, 6.29], [5.93, 5.45, 2.38], [10.17, 9.46, 6.88], [7.22, 9.7, 5.66], [3.21, 2.95, 7.72], [9.4, 0.9, 1.2], [3.71, 8.01, 1.03], [0.5, 7.13, 1.88], [9.92, 9.3, 3.87], [7.69, 9.73, 9.38], [7.6, 8.2, 1.98], [9.3, 2.36, 4.57]], "O": [[2.9, 1.85, 5.99], [2.43, 2.05, 1.95], [9.44, 8.48, 8.55], [9.9, 2.77, 6.48], [4.81, 5.35, 4.62], [2.2, 4.15, 0.61], [9.33, 4.38, 4.15], [4.09, 6.61, 2.53], [7.53, 10.38, 1.09], [3.69, 7.16, 7.13], [8.35, 1.63, 2.86], [1.1, 7.97, 7.22], [2.92, 5.26, 9.11], [3.35, 9.61, 6.4], [0.08, 0.18, 2.63], [4.97, 6.01, 0.33], [8.24, 10.46, 7.44], [1.41, 5.54, 2.84], [9.52, 3.56, 8.99], [4.85, 2.33, 4.24], [2.56, 7.11, 4.78], [5.63, 8.65, 1.55], [7.3, 2.36, 5.13], [4.56, 3.94, 1.66], [4.27, 7.99, 9.61], [1.44, 2.9, 8.6], [7.06, 5.19, 5.76], [2.86, 3.78, 3.67], [6.91, 3.8, 10.17], [7.43, 5.93, 1.07], [4.55, 3.21, 9.33], [4.98, 3.64, 6.76], [6.39, 8.43, 8.3], [6.1, 8.07, 5.58], [1.94, 8.53, 2.13], [6.58, 3.78, 3.22], [7.7, 8.14, 10.51], [10.48, 5.47, 0.74], [6.07, 0.14, 4.24], [1.92, 4.18, 6.32], [9.65, 8.53, 1.71], [9.91, 2.91, 1.21], [0.54, 5.94, 8.77], [5.33, 1.4, 1.9], [9.31, 0.28, 5.21], [7.21, 2.48, 7.79], [10.15, 7.19, 3.74], [0.28, 0.51, 7.91], [3.7, 10.07, 0.88], [0.89, 0.53, 0.2], [7.94, 9.28, 3.63], [3.17, 0.05, 3.67], [8.88, 8.3, 5.78], [5.63, 0.02, 6.78], [0.68, 2.54, 4.0], [5.95, 5.61, 8.13], [1.97, 6.98, 0.18], [7.25, 6.67, 3.42], [5.79, 10.52, 9.74], [9.65, 5.8, 6.72], [8.88, 0.84, 9.82], [8.35, 5.99, 9.21], [0.85, 9.37, 5.2], [2.34, 9.41, 8.98], [3.4, 1.03, 8.49]], "Ti": [[3.98, 4.46, 10.56], [1.66, 0.52, 9.12], [6.19, 3.73, 8.5], [6.06, 3.73, 5.18], [6.54, 1.66, 3.31], [3.07, 5.78, 3.8]]}}, "density": {"method": "The volume that VASP's r²SCAN+rVV10 gave after the learned potential's quench.", "known_error": "It was 4% from the measured density (root mean square) in 45 oxide glasses and dense films.", "g_per_cm3": 7.59}, "thermal_conductivity": {"method": "Calculated by the harmonic theory of Allen and Feldman, in r²SCAN+rVV10 without spin, by our plane-wave PAW DFT code. That relaxed the cell's atoms again at its volume, to 0.003 eV/Å, and found its force constants by perturbation theory, at 500 eV and Γ. They were interpolated to 4×4×4 wavevectors, with the long-ranged forces of the Born charges. A mode's diffusivity sums its couplings to the others by the heat flux, and we gave that sum's delta function a Gaussian's standard deviation of 1.2 meV, which is four spacings of the lower half of the modes. The modes have Bose–Einstein statistics, and the structure is frozen at every temperature. Anharmonicity, the long free paths of sound waves, any electrons' heat and a film's interfaces are left out.", "known_error": "It usually reads low, and it failed its check on films. For about 55 bulk oxide glasses at room temperature, it gave a median 0.8 of the measured value, and 0.65 to 1.1 for eight in ten. About a quarter of those were measured as diffusivities, which we multiplied by our own heat capacities. For 19 oxide and nitride films the median was 0.8 too, but that range was 0.5 to 1.6, and it predicted the changes between one laboratory's films no better than assuming none. In–Zn and In–Ga–Zn oxides read 0.45 to 0.75, and no oxide of Hf or Zr could be checked. Other temperatures are nearly unchecked, and the cold values can be much lower still, as Si₃N₄'s was at 100 K.", "at_300_k_w_per_m_k": 0.855, "along_x_y_and_z_at_300_k_w_per_m_k": [0.85, 0.84, 0.874], "by_temperature_w_per_m_k": {"100 K": 0.391, "150 K": 0.555, "200 K": 0.685, "250 K": 0.783, "300 K": 0.855, "400 K": 0.946, "500 K": 0.999, "600 K": 1.03}}, "dielectric_response": {"method": "Perturbation theory in r²SCAN+rVV10 by our DFT code, on a shifted 2×2×2 mesh, with the ions' part from the harmonic modes at Γ. One soft mode can dominate that part in a cell.", "known_error": "These weren't themselves checked against measurements. In 356 oxide cells both constants were a median 2% above those of a method in VASP, whose static constant erred by about 25% against measured oxides. That one was 1.6 to 1.8 times too high for five of nine films with much La or Zr, and only 0.4 to 0.6 of the four highest measured constants, those of Nb₂O₅, SrTa₂O₆, LaLuO₃ and a bismuth borate.", "electronic_dielectric_constant": 4.31, "static_dielectric_constant": 23.5, "mean_born_charges_e": {"Al": 3.01, "Hf": 5.13, "O": -2.44, "Ti": 4.63}}, "run_times": ["r²SCAN+rVV10 relaxation, perturbation theory with a field and Allen–Feldman sums in our DFT code (99 atoms): 705 s on 16 vCPUs (AMD EPYC)."]}